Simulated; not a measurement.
{"formula": "ScVCl6", "space_group": "C2/c", "property": "altermagnetism and spin splitting", "method": {"name": "r²SCAN+U+rVV10 (U = 1 eV on V)", "program": "dft", "known_error": "Its classing of a given order agreed with a second analysis for all 137 antiferromagnets in our tests, so it is as sure as the calculated order and structure."}, "notes": ["These values belong to the calculated collinear order, which may well not be the real one, and another order would have others.", "In the calculated order, spins are opposed in all of the V–V pairs at 5.86 Å and in none at 6.20 Å. The real crystal's pattern can be another.", "The remaining notes are on the crystal's structure and ground state.", "In our tests on five chlorides and bromides, the gap in r²SCAN with a U was up to 1.5 eV too narrow.", "r²SCAN+U+rVV10 can choose the wrong magnetic order, or give one to a crystal that really has none.", "With a U, an order of the d orbitals can distort a crystal far more than it really does."], "caution": "The crystal's structure or ground state is in some doubt; see the notes after the results.", "structure": {"cell": {"a": 6.188, "b": 10.748, "c": 11.714, "beta": 90.51}, "sites": [["Sc", "4e", 0, 0.1673, 0.25], ["V", "4e", 0, 0.4999, 0.25], ["Cl", "8f", 0.144, 0.3385, 0.3699], ["Cl", "8f", 0.1698, 0.3468, 0.8682], ["Cl", "8f", 0.1859, 0.0063, 0.3675]], "relaxed_in": "r²SCAN+U+rVV10 (U = 1 eV on V)", "starting_structure": "a calculated one, made by putting other elements into a structure from the Materials Project or the Crystallography Open Database and relaxing it with the learned potential PET-OMat"}, "values": {"is_altermagnet": false, "largest_spin_moment_within_a_sphere_μB": 1.75}, "ground_state": {"method": "r²SCAN+U+rVV10", "program": "dft", "energy_above_hull_meV_per_atom": 8, "magnetic_order": "antiferromagnetic", "kind_of_order_is_decided_in_this_method": false}, "notes_on_the_results": {"notes": ["It isn't an altermagnet, since an inversion takes one spin's atoms to the other's, which makes the two spins' bands the same at every k-point. None of the orders that were searched is one.", "The remaining notes are on the crystal's structure and ground state.", "The crystal's relaxation began in space group P-31c with 16 atoms in the primitive cell, and didn't keep that symmetry.", "The magnetic order is undecided, since the lowest states are too close to rank with confidence.", "The gap depends on the order: in r²SCAN+U+rVV10 and on the same k-points, another state, with a net moment of 2.0 μB per formula unit, has a gap that is 0.07 eV narrower."]}}